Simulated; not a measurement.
{"material": "monolayer PtTe₂ on NiSi₂(111)", "family": "contacts to monolayer semiconductors", "design": {"channel": "1T-PtTe2", "contact": "NiSi2", "face": null}, "system": "monolayer PtTe₂ on NiSi₂(111)", "channel": "PtTe₂", "contact": "NiSi₂", "contact_structure": "fluorite", "contact_face": "(111)", "method": "One unstrained sheet on a slab of the contact, relaxed in r²SCAN+rVV10 by our DFT code, with 0.1 eV of Gaussian smearing, from a structure that the learned potential PET-MAD had chosen and relaxed. The free sheet's HSE06 band edges, with spin–orbit shifts from r²SCAN in VASP, are placed by the electrostatic potential at the sheet's innermost atoms. The values are the cells' weighted mean.", "check_against_measurements": {"summary": "Against published spectra of 18 monolayers on clean conductors (such as those of Bruix et al.), hole barriers were 0.20 eV off (root mean square, and 0.64 at worst), and the change from one channel to another 0.13 eV off, while three monolayer transistors' electron barriers (Xing et al. and Liu et al.) were 0.16 to 0.63 eV under the calculated ones. The change from one contact to another is much less sure: in those spectra it was 0.23 eV off, no better than predicting no change (0.20), and in devices, mostly of thicker flakes that were calculated as one sheet, it was 0.34 eV off against 0.42, a gain that rests on one laboratory's series, with only 5 of 14 large calculated changes measured at half their size or more. One more measured contact gave no result, as its relaxation didn't settle. A later comparison, with one spectrum each of MoSSe, WSSe, PtTe₂, phosphorene, arsenene and PbI₂ (such as that of Sakano et al.), was worse: their hole barriers were 0.38 eV off (0.73 for phosphorene), and a change of channel 0.41 eV, against 0.73 for predicting none. Beyond those, only the dichalcogenides of Mo and W, PtSe₂, InSe and GaSe were compared. The other properties, the metallic compounds and most of the other contacts weren't.", "properties": {"electron barrier": {"bar": "missed, with an error of 0.23 eV in a change of contact in spectra, against 0.20 for predicting no change, though it met the bar in devices and, over all the spectra, for a change of channel", "least_change_taken_as_resolved": "0.45 eV"}, "hole barrier": {"bar": "missed, with an error of 0.23 eV in a change of contact in spectra, against 0.20 for predicting no change, though it met the bar in devices and, over all the spectra, for a change of channel", "least_change_taken_as_resolved": "0.45 eV"}}, "failed": {"a barrier's change between two contacts, against spectra": "an error in a change of 0.23 eV, against a bar of 0.40 and 0.20 for predicting no change, though it beat that against devices"}}, "limits": "This is an ideal, clean and static contact to an undoped sheet, unlike a metal that is evaporated straight onto one. The free sheet's edges are moved rigidly, which leaves out the contact's screening of the gap and the mixing of their states. Barriers read from transistors can be far lower. Only pure Fe, Co and Ni have spin, and no charge density wave is looked for, though a contact's free top layer can relax into one. The sheet can shift one thin slab's work function by up to about 0.3 eV.", "caution": "Some of these results are doubtful; see the notes after them.", "definitions": "The electron barrier is the sheet's conduction edge less the Fermi level, and the hole barrier the Fermi level less its valence edge. The spacing is between the two facing planes of atoms. The work of separation parts the two without letting either relax.", "free_sheet": {"structure": "1T", "lattice_A": [3.959, 3.959], "ionisation_energy_eV": 4.578, "electron_affinity_eV": 3.926}, "values": {"electron_barrier_eV": 0.826, "hole_barrier_eV": -0.175, "work_function_of_slab_underside_eV": 4.675, "vacuum_level_change_on_adding_sheet_eV": -0.05, "rigid_work_of_separation_J_per_m2": 0.634, "spacing_between_outer_planes_A": 2.539}, "cells": [{"contact_thickness": "9 planes", "contact_strains": [0.0006, 0.0006], "area_A2": 162.85, "weight": 0.5, "values": {"electron_barrier_eV": 0.829, "hole_barrier_eV": -0.178, "work_function_of_slab_underside_eV": 4.704, "vacuum_level_change_on_adding_sheet_eV": -0.062, "rigid_work_of_separation_J_per_m2": 0.626, "spacing_between_outer_planes_A": 2.568}, "largest_force_eV_per_A": 0.028, "structure_from_learned_potential": {"cell_A": [[0.0, 13.713, 0.0], [-11.876, -6.856, 0.0], [0.0, 0.0, 27.133]], "symbols": ["Te", "Pt", "Te", "Te", "Pt", "Te", "Te", "Pt", "Te", "Te", "Pt", "Te", "Te", "Pt", "Te", "Te", "Pt", "Te", "Te", "Pt", "Te", "Te", "Pt", "Te", "Te", "Pt", "Te", "Te", "Pt", "Te", "Te", "Pt", "Te", "Te", "Pt", "Te", "Si", "Si", "Si", "Si", "Si", "Si", "Si", "Si", "Si", "Si", "Si", "Si", "Si", "Ni", "Ni", "Ni", "Ni", "Ni", "Ni", "Ni", "Ni", "Ni", "Ni", "Ni", "Ni", "Ni", "Si", "Si", "Si", "Si", "Si", "Si", "Si", "Si", "Si", "Si", "Si", "Si", "Si", "Si", "Si", "Si", "Si", "Si", "Si", "Si", "Si", "Si", "Si", "Si", "Si", "Si", "Ni", "Ni", "Ni", "Ni", "Ni", "Ni", "Ni", "Ni", "Ni", "Ni", "Ni", "Ni", "Ni", "Si", "Si", "Si", "Si", "Si", "Si", "Si", "Si", "Si", "Si", "Si", "Si", "Si", "Si", "Si", "Si", "Si", "Si", "Si", "Si", "Si", "Si", "Si", "Si", "Si", "Si", "Ni", "Ni", "Ni", "Ni", "Ni", "Ni", "Ni", "Ni", "Ni", "Ni", "Ni", "Ni", "Ni", "Si", "Si", "Si", "Si", "Si", "Si", "Si", "Si", "Si", "Si", "Si", "Si", "Si"], "positions_A": [[-13.223, 3.205, 20.102], [-13.206, 5.5, 18.667], [-11.215, 4.277, 17.23], [-9.283, 3.154, 20.076], [-9.287, 5.496, 18.685], [-7.369, 4.428, 17.183], [-11.257, 6.64, 20.122], [-11.258, 8.94, 18.706], [-9.287, 7.884, 17.238], [-13.247, 10.088, 20.13], [-13.266, 12.346, 18.675], [-11.328, 11.171, 17.238], [-7.348, 6.646, 20.109], [-7.306, 8.971, 18.682], [-5.364, 7.86, 17.272], [-9.271, 10.088, 20.132], [-9.265, 12.364, 18.692], [-7.246, 11.301, 17.24], [-11.238, 13.473, 20.109], [-11.251, 15.742, 18.647], [-9.297, 14.549, 17.186], [-3.369, 6.651, 20.108], [-3.344, 8.939, 18.643], [-1.401, 7.728, 17.268], [-5.311, 10.104, 20.11], [-5.279, 12.4, 18.655], [-3.268, 11.229, 17.269], [-7.237, 13.539, 20.085], [-7.296, 15.795, 18.635], [-5.219, 14.684, 17.188], [-3.313, 13.545, 20.11], [-3.345, 15.808, 18.694], [-1.272, 14.619, 17.231], [-5.377, 16.973, 20.085], [-5.37, 19.239, 18.656], [-3.435, 18.087, 17.24], [-0.03, 0.048, 14.78], [-0.858, 3.69, 14.778], [-3.674, 1.017, 14.736], [-6.462, -1.648, 14.706], [-9.161, -4.265, 14.789], [-1.806, 7.416, 14.681], [-4.474, 4.723, 14.7], [-7.313, 2.113, 14.65], [-10.07, -0.493, 14.737], [-2.779, 11.074, 14.682], [-5.459, 8.406, 14.686], [-8.183, 5.814, 14.736], [-10.986, 3.256, 14.698], [-3.0, 3.091, 13.889], [-3.908, 6.84, 13.895], [-6.61, 4.21, 13.889], [-9.48, 1.668, 13.883], [-0.325, 5.83, 13.89], [-4.908, 10.512, 13.894], [-7.57, 7.915, 13.888], [-10.32, 5.351, 13.89], [-1.232, 9.539, 13.895], [-5.848, 0.457, 13.886], [-8.611, -2.114, 13.888], [-11.266, -4.75, 13.87], [-2.155, -0.564, 13.888], [-1.496, 1.538, 13.21], [-2.421, 5.221, 13.215], [-5.153, 2.577, 13.225], [-7.988, 0.009, 13.223], [-10.706, -2.642, 13.209], [-3.351, 8.966, 13.208], [-6.064, 6.325, 13.216], [-8.792, 3.75, 13.224], [-11.581, 1.076, 13.215], [-4.287, -1.072, 13.217], [-7.056, -3.677, 13.217], [-9.718, 7.429, 13.211], [-0.576, 11.64, 13.217], [-10.353, 5.274, 11.609], [-11.267, -4.747, 11.609], [-2.132, -0.527, 11.609], [-4.872, 10.548, 11.609], [-7.613, 7.911, 11.609], [-0.304, 5.802, 11.609], [-3.045, 3.164, 11.609], [-5.786, 0.527, 11.609], [-8.526, -2.11, 11.609], [-1.218, 9.494, 11.609], [-3.959, 6.856, 11.609], [-6.699, 4.219, 11.609], [-9.44, 1.582, 11.609], [-1.522, 1.582, 10.849], [-2.436, 5.274, 10.849], [-5.177, 2.637, 10.849], [-7.917, 0.0, 10.849], [-10.658, -2.637, 10.849], [-3.35, 8.966, 10.849], [-6.09, 6.329, 10.849], [-8.831, 3.692, 10.849], [-11.571, 1.055, 10.849], [-4.263, -1.055, 10.849], [-7.004, -3.692, 10.849], [-9.744, 7.384, 10.849], [-0.609, 11.603, 10.849], [0.0, 0.0, 10.064], [-0.914, 3.692, 10.064], [-3.654, 1.055, 10.064], [-6.395, -1.582, 10.064], [-9.135, -4.219, 10.064], [-1.827, 7.384, 10.064], [-4.568, 4.747, 10.064], [-7.308, 2.11, 10.064], [-10.049, -0.527, 10.064], [-2.741, 11.076, 10.064], [-5.481, 8.439, 10.064], [-8.222, 5.802, 10.064], [-10.962, 3.164, 10.064], [-8.831, 3.692, 8.481], [-9.744, 7.384, 8.481], [-0.609, 11.603, 8.481], [-3.35, 8.966, 8.481], [-6.09, 6.329, 8.481], [-10.658, -2.637, 8.481], [-1.522, 1.582, 8.481], [-4.263, -1.055, 8.481], [-7.004, -3.692, 8.481], [-11.571, 1.055, 8.481], [-2.436, 5.274, 8.481], [-5.177, 2.637, 8.481], [-7.917, 0.0, 8.481], [0.0, 0.0, 7.759], [-0.914, 3.692, 7.759], [-3.654, 1.055, 7.759], [-6.395, -1.582, 7.759], [-9.135, -4.219, 7.759], [-1.827, 7.384, 7.759], [-4.568, 4.747, 7.759], [-7.308, 2.11, 7.759], [-10.049, -0.527, 7.759], [-2.741, 11.076, 7.759], [-5.481, 8.439, 7.759], [-8.222, 5.802, 7.759], [-10.962, 3.164, 7.759], [-10.353, 5.274, 7.0], [-11.267, -4.747, 7.0], [-2.132, -0.527, 7.0], [-4.872, 10.548, 7.0], [-7.613, 7.911, 7.0], [-0.304, 5.802, 7.0], [-3.045, 3.164, 7.0], [-5.786, 0.527, 7.0], [-8.526, -2.11, 7.0], [-1.218, 9.494, 7.0], [-3.959, 6.856, 7.0], [-6.699, 4.219, 7.0], [-9.44, 1.582, 7.0]]}, "structure_after_dft": {"cell_A": [[0.0, 13.713, 0.0], [-11.876, -6.856, 0.0], [0.0, 0.0, 27.133]], "symbols": ["Te", "Pt", "Te", "Te", "Pt", "Te", "Te", "Pt", "Te", "Te", "Pt", "Te", "Te", "Pt", "Te", "Te", "Pt", "Te", "Te", "Pt", "Te", "Te", "Pt", "Te", "Te", "Pt", "Te", "Te", "Pt", "Te", "Te", "Pt", "Te", "Te", "Pt", "Te", "Si", "Si", "Si", "Si", "Si", "Si", "Si", "Si", "Si", "Si", "Si", "Si", "Si", "Ni", "Ni", "Ni", "Ni", "Ni", "Ni", "Ni", "Ni", "Ni", "Ni", "Ni", "Ni", "Ni", "Si", "Si", "Si", "Si", "Si", "Si", "Si", "Si", "Si", "Si", "Si", "Si", "Si", "Si", "Si", "Si", "Si", "Si", "Si", "Si", "Si", "Si", "Si", "Si", "Si", "Si", "Ni", "Ni", "Ni", "Ni", "Ni", "Ni", "Ni", "Ni", "Ni", "Ni", "Ni", "Ni", "Ni", "Si", "Si", "Si", "Si", "Si", "Si", "Si", "Si", "Si", "Si", "Si", "Si", "Si", "Si", "Si", "Si", "Si", "Si", "Si", "Si", "Si", "Si", "Si", "Si", "Si", "Si", "Ni", "Ni", "Ni", "Ni", "Ni", "Ni", "Ni", "Ni", "Ni", "Ni", "Ni", "Ni", "Ni", "Si", "Si", "Si", "Si", "Si", "Si", "Si", "Si", "Si", "Si", "Si", "Si", "Si"], "positions_A": [[-13.243, 3.2, 20.039], [-13.246, 5.522, 18.674], [-11.246, 4.368, 17.223], [-9.282, 3.173, 20.061], [-9.293, 5.488, 18.678], [-7.34, 4.389, 17.224], [-11.274, 6.626, 20.106], [-11.263, 8.932, 18.711], [-9.309, 7.825, 17.268], [-13.256, 10.094, 20.107], [-13.226, 12.353, 18.676], [-11.28, 11.175, 17.268], [-7.326, 6.596, 20.078], [-7.319, 8.92, 18.68], [-5.379, 7.82, 17.254], [-9.262, 10.075, 20.11], [-9.265, 12.357, 18.683], [-7.32, 11.225, 17.226], [-11.214, 13.51, 20.077], [-11.248, 15.796, 18.625], [-9.291, 14.592, 17.225], [-3.364, 6.657, 20.041], [-3.347, 8.931, 18.576], [-1.367, 7.731, 17.255], [-5.308, 10.081, 20.043], [-5.339, 12.368, 18.629], [-3.298, 11.248, 17.256], [-7.265, 13.525, 20.065], [-7.304, 15.788, 18.657], [-5.281, 14.663, 17.226], [-3.376, 13.546, 20.077], [-3.355, 15.806, 18.68], [-1.319, 14.651, 17.265], [-5.365, 16.951, 20.064], [-5.326, 19.199, 18.63], [-3.346, 18.058, 17.224], [0.001, 0.02, 14.73], [-0.893, 3.678, 14.729], [-3.632, 1.009, 14.675], [-6.432, -1.62, 14.664], [-9.156, -4.228, 14.73], [-1.834, 7.383, 14.658], [-4.518, 4.736, 14.66], [-7.31, 2.112, 14.592], [-10.097, -0.522, 14.68], [-2.738, 11.066, 14.658], [-5.477, 8.445, 14.66], [-8.195, 5.844, 14.679], [-10.977, 3.211, 14.662], [-3.027, 3.11, 13.881], [-3.941, 6.852, 13.886], [-6.653, 4.22, 13.882], [-9.462, 1.624, 13.882], [-0.335, 5.809, 13.877], [-4.885, 10.536, 13.886], [-7.589, 7.935, 13.876], [-10.317, 5.315, 13.881], [-1.223, 9.507, 13.886], [-5.811, 0.489, 13.884], [-8.582, -2.097, 13.881], [-11.267, -4.75, 13.877], [-2.125, -0.563, 13.877], [-1.499, 1.548, 13.208], [-2.441, 5.236, 13.212], [-5.159, 2.603, 13.215], [-7.958, 0.002, 13.215], [-10.696, -2.644, 13.208], [-3.351, 8.966, 13.214], [-6.079, 6.343, 13.213], [-8.81, 3.726, 13.215], [-11.588, 1.057, 13.213], [-4.26, -1.071, 13.214], [-7.034, -3.667, 13.212], [-9.728, 7.418, 13.208], [-0.574, 11.614, 13.212], [-10.353, 5.274, 11.62], [-11.267, -4.747, 11.62], [-2.132, -0.527, 11.62], [-4.872, 10.548, 11.62], [-7.613, 7.911, 11.62], [-0.304, 5.802, 11.62], [-3.045, 3.164, 11.62], [-5.786, 0.527, 11.62], [-8.526, -2.11, 11.62], [-1.218, 9.494, 11.62], [-3.959, 6.856, 11.62], [-6.699, 4.219, 11.62], [-9.44, 1.582, 11.62], [-1.522, 1.582, 10.827], [-2.436, 5.274, 10.827], [-5.177, 2.637, 10.827], [-7.917, 0.0, 10.827], [-10.658, -2.637, 10.827], [-3.35, 8.966, 10.827], [-6.09, 6.329, 10.827], [-8.831, 3.692, 10.827], [-11.571, 1.055, 10.827], [-4.263, -1.055, 10.827], [-7.004, -3.692, 10.827], [-9.744, 7.384, 10.827], [-0.609, 11.603, 10.827], [0.0, 0.0, 10.069], [-0.914, 3.692, 10.069], [-3.654, 1.055, 10.069], [-6.395, -1.582, 10.069], [-9.135, -4.219, 10.069], [-1.827, 7.384, 10.069], [-4.568, 4.747, 10.069], [-7.308, 2.11, 10.069], [-10.049, -0.527, 10.069], [-2.741, 11.076, 10.069], [-5.481, 8.439, 10.069], [-8.222, 5.802, 10.069], [-10.962, 3.164, 10.069], [-8.831, 3.692, 8.479], [-9.744, 7.384, 8.479], [-0.609, 11.603, 8.479], [-3.35, 8.966, 8.479], [-6.09, 6.329, 8.479], [-10.658, -2.637, 8.479], [-1.522, 1.582, 8.479], [-4.263, -1.055, 8.479], [-7.004, -3.692, 8.479], [-11.571, 1.055, 8.479], [-2.436, 5.274, 8.479], [-5.177, 2.637, 8.479], [-7.917, 0.0, 8.479], [0.0, 0.0, 7.776], [-0.914, 3.692, 7.776], [-3.654, 1.055, 7.776], [-6.395, -1.582, 7.776], [-9.135, -4.219, 7.776], [-1.827, 7.384, 7.776], [-4.568, 4.747, 7.776], [-7.308, 2.11, 7.776], [-10.049, -0.527, 7.776], [-2.741, 11.076, 7.776], [-5.481, 8.439, 7.776], [-8.222, 5.802, 7.776], [-10.962, 3.164, 7.776], [-10.353, 5.274, 7.07], [-11.267, -4.747, 7.07], [-2.132, -0.527, 7.07], [-4.872, 10.548, 7.07], [-7.613, 7.911, 7.07], [-0.304, 5.802, 7.07], [-3.045, 3.164, 7.07], [-5.786, 0.527, 7.07], [-8.526, -2.11, 7.07], [-1.218, 9.494, 7.07], [-3.959, 6.856, 7.07], [-6.699, 4.219, 7.07], [-9.44, 1.582, 7.07]]}}, {"contact_thickness": "12 planes", "contact_strains": [0.0006, 0.0006], "area_A2": 162.85, "weight": 0.5, "values": {"electron_barrier_eV": 0.823, "hole_barrier_eV": -0.172, "work_function_of_slab_underside_eV": 4.647, "vacuum_level_change_on_adding_sheet_eV": -0.038, "rigid_work_of_separation_J_per_m2": 0.643, "spacing_between_outer_planes_A": 2.51}, "largest_force_eV_per_A": 0.029, "structure_from_learned_potential": {"cell_A": [[0.0, 13.713, 0.0], [-11.876, -6.856, 0.0], [0.0, 0.0, 30.236]], "symbols": ["Te", "Pt", "Te", "Te", "Pt", "Te", "Te", "Pt", "Te", "Te", "Pt", "Te", "Te", "Pt", "Te", "Te", "Pt", "Te", "Te", "Pt", "Te", "Te", "Pt", "Te", "Te", "Pt", "Te", "Te", "Pt", "Te", "Te", "Pt", "Te", "Te", "Pt", "Te", "Si", "Si", "Si", "Si", "Si", "Si", "Si", "Si", "Si", "Si", "Si", "Si", "Si", "Ni", "Ni", "Ni", "Ni", "Ni", "Ni", "Ni", "Ni", "Ni", "Ni", "Ni", "Ni", "Ni", "Si", "Si", "Si", "Si", "Si", "Si", "Si", "Si", "Si", "Si", "Si", "Si", "Si", "Si", "Si", "Si", "Si", "Si", "Si", "Si", "Si", "Si", "Si", "Si", "Si", "Si", "Ni", "Ni", "Ni", "Ni", "Ni", "Ni", "Ni", "Ni", "Ni", "Ni", "Ni", "Ni", "Ni", "Si", "Si", "Si", "Si", "Si", "Si", "Si", "Si", "Si", "Si", "Si", "Si", "Si", "Si", "Si", "Si", "Si", "Si", "Si", "Si", "Si", "Si", "Si", "Si", "Si", "Si", "Ni", "Ni", "Ni", "Ni", "Ni", "Ni", "Ni", "Ni", "Ni", "Ni", "Ni", "Ni", "Ni", "Si", "Si", "Si", "Si", "Si", "Si", "Si", "Si", "Si", "Si", "Si", "Si", "Si", "Si", "Si", "Si", "Si", "Si", "Si", "Si", "Si", "Si", "Si", "Si", "Si", "Si", "Ni", "Ni", "Ni", "Ni", "Ni", "Ni", "Ni", "Ni", "Ni", "Ni", "Ni", "Ni", "Ni", "Si", "Si", "Si", "Si", "Si", "Si", "Si", "Si", "Si", "Si", "Si", "Si", "Si"], "positions_A": [[-11.417, -4.141, 23.214], [-11.396, -1.844, 21.783], [-9.405, -3.064, 20.343], [-7.468, -4.186, 23.187], [-7.474, -1.846, 21.796], [-5.562, -2.912, 20.29], [-9.445, -0.707, 23.235], [-9.444, 1.592, 21.815], [-7.479, 0.534, 20.343], [-11.434, 2.742, 23.236], [-11.45, 5.002, 21.783], [-9.508, 3.825, 20.349], [-5.528, -0.688, 23.209], [-5.492, 1.629, 21.774], [-3.547, 0.516, 20.369], [-7.452, 2.743, 23.233], [-7.454, 5.024, 21.801], [-5.434, 3.961, 20.343], [-9.426, 6.13, 23.223], [-9.44, 8.402, 21.766], [-7.491, 7.212, 20.295], [-1.558, -0.69, 23.207], [-1.529, 1.596, 21.741], [0.419, 0.38, 20.375], [-3.494, 2.762, 23.206], [-3.468, 5.059, 21.755], [-1.45, 3.884, 20.37], [-5.426, 6.198, 23.187], [-5.488, 8.451, 21.735], [-3.409, 7.34, 20.287], [-1.51, 6.205, 23.214], [-1.533, 8.465, 21.794], [0.532, 7.276, 20.344], [-3.566, 9.632, 23.181], [-3.556, 11.899, 21.751], [-1.617, 10.742, 20.342], [0.017, 0.035, 17.788], [-0.951, 3.692, 17.788], [-3.635, 1.024, 17.783], [-6.354, -1.574, 17.837], [-9.158, -4.126, 17.808], [-1.845, 7.347, 17.839], [-4.635, 4.683, 17.805], [-7.334, 2.065, 17.881], [-10.077, -0.479, 17.885], [-2.653, 11.052, 17.804], [-5.482, 8.441, 17.747], [-8.248, 5.833, 17.84], [-10.914, 3.167, 17.887], [-3.081, 3.13, 16.993], [-4.018, 6.784, 16.98], [-6.784, 4.216, 16.984], [-9.443, 1.585, 16.968], [-0.325, 5.765, 16.985], [-4.785, 10.536, 16.982], [-7.651, 7.995, 16.984], [-10.38, 5.307, 16.988], [-1.178, 9.423, 16.986], [-5.746, 0.53, 16.984], [-8.491, -2.034, 16.986], [-11.28, -4.7, 16.994], [-2.086, -0.542, 16.994], [-1.523, 1.583, 16.309], [-2.456, 5.256, 16.316], [-5.228, 2.653, 16.315], [-7.896, 0.046, 16.309], [-10.622, -2.6, 16.317], [-3.327, 8.905, 16.321], [-6.16, 6.338, 16.322], [-8.884, 3.693, 16.31], [-11.548, 1.013, 16.31], [-4.239, -1.061, 16.314], [-6.968, -3.638, 16.323], [-9.753, 7.408, 16.317], [-0.598, 11.552, 16.316], [-10.353, 5.274, 14.714], [-11.267, -4.747, 14.714], [-2.132, -0.527, 14.714], [-4.872, 10.548, 14.714], [-7.613, 7.911, 14.714], [-0.304, 5.802, 14.714], [-3.045, 3.164, 14.714], [-5.786, 0.527, 14.714], [-8.526, -2.11, 14.714], [-1.218, 9.494, 14.714], [-3.959, 6.856, 14.714], [-6.699, 4.219, 14.714], [-9.44, 1.582, 14.714], [-1.522, 1.582, 13.937], [-2.436, 5.274, 13.937], [-5.177, 2.637, 13.937], [-7.917, 0.0, 13.937], [-10.658, -2.637, 13.937], [-3.35, 8.966, 13.937], [-6.09, 6.329, 13.937], [-8.831, 3.692, 13.937], [-11.571, 1.055, 13.937], [-4.263, -1.055, 13.937], [-7.004, -3.692, 13.937], [-9.744, 7.384, 13.937], [-0.609, 11.603, 13.937], [0.0, 0.0, 13.18], [-0.914, 3.692, 13.18], [-3.654, 1.055, 13.18], [-6.395, -1.582, 13.18], [-9.135, -4.219, 13.18], [-1.827, 7.384, 13.18], [-4.568, 4.747, 13.18], [-7.308, 2.11, 13.18], [-10.049, -0.527, 13.18], [-2.741, 11.076, 13.18], [-5.481, 8.439, 13.18], [-8.222, 5.802, 13.18], [-10.962, 3.164, 13.18], [-8.831, 3.692, 11.612], [-9.744, 7.384, 11.612], [-0.609, 11.603, 11.612], [-3.35, 8.966, 11.612], [-6.09, 6.329, 11.612], [-10.658, -2.637, 11.612], [-1.522, 1.582, 11.612], [-4.263, -1.055, 11.612], [-7.004, -3.692, 11.612], [-11.571, 1.055, 11.612], [-2.436, 5.274, 11.612], [-5.177, 2.637, 11.612], [-7.917, 0.0, 11.612], [0.0, 0.0, 10.86], [-0.914, 3.692, 10.86], [-3.654, 1.055, 10.86], [-6.395, -1.582, 10.86], [-9.135, -4.219, 10.86], [-1.827, 7.384, 10.86], [-4.568, 4.747, 10.86], [-7.308, 2.11, 10.86], [-10.049, -0.527, 10.86], [-2.741, 11.076, 10.86], [-5.481, 8.439, 10.86], [-8.222, 5.802, 10.86], [-10.962, 3.164, 10.86], [-10.353, 5.274, 10.059], [-11.267, -4.747, 10.059], [-2.132, -0.527, 10.059], [-4.872, 10.548, 10.059], [-7.613, 7.911, 10.059], [-0.304, 5.802, 10.059], [-3.045, 3.164, 10.059], [-5.786, 0.527, 10.059], [-8.526, -2.11, 10.059], [-1.218, 9.494, 10.059], [-3.959, 6.856, 10.059], [-6.699, 4.219, 10.059], [-9.44, 1.582, 10.059], [-7.308, 2.11, 8.485], [-8.222, 5.802, 8.485], [-10.962, 3.164, 8.485], [-1.827, 7.384, 8.485], [-4.568, 4.747, 8.485], [-9.135, -4.219, 8.485], [0.0, 13.713, 8.485], [-2.741, 11.076, 8.485], [-5.481, 8.439, 8.485], [-10.049, -0.527, 8.485], [-0.914, 3.692, 8.485], [-3.654, 1.055, 8.485], [-6.395, -1.582, 8.485], [-10.353, 5.274, 7.763], [-11.267, -4.747, 7.763], [-2.132, -0.527, 7.763], [-4.872, 10.548, 7.763], [-7.613, 7.911, 7.763], [-0.304, 5.802, 7.763], [-3.045, 3.164, 7.763], [-5.786, 0.527, 7.763], [-8.526, -2.11, 7.763], [-1.218, 9.494, 7.763], [-3.959, 6.856, 7.763], [-6.699, 4.219, 7.763], [-9.44, 1.582, 7.763], [-8.831, 3.692, 7.0], [-9.744, 7.384, 7.0], [-0.609, 11.603, 7.0], [-3.35, 8.966, 7.0], [-6.09, 6.329, 7.0], [-10.658, -2.637, 7.0], [-1.522, 1.582, 7.0], [-4.263, -1.055, 7.0], [-7.004, -3.692, 7.0], [-11.571, 1.055, 7.0], [-2.436, 5.274, 7.0], [-5.177, 2.637, 7.0], [-7.917, 0.0, 7.0]]}, "structure_after_dft": {"cell_A": [[0.0, 13.713, 0.0], [-11.876, -6.856, 0.0], [0.0, 0.0, 30.236]], "symbols": ["Te", "Pt", "Te", "Te", "Pt", "Te", "Te", "Pt", "Te", "Te", "Pt", "Te", "Te", "Pt", "Te", "Te", "Pt", "Te", "Te", "Pt", "Te", "Te", "Pt", "Te", "Te", "Pt", "Te", "Te", "Pt", "Te", "Te", "Pt", "Te", "Te", "Pt", "Te", "Si", "Si", "Si", "Si", "Si", "Si", "Si", "Si", "Si", "Si", "Si", "Si", "Si", "Ni", "Ni", "Ni", "Ni", "Ni", "Ni", "Ni", "Ni", "Ni", "Ni", "Ni", "Ni", "Ni", "Si", "Si", "Si", "Si", "Si", "Si", "Si", "Si", "Si", "Si", "Si", "Si", "Si", "Si", "Si", "Si", "Si", "Si", "Si", "Si", "Si", "Si", "Si", "Si", "Si", "Si", "Ni", "Ni", "Ni", "Ni", "Ni", "Ni", "Ni", "Ni", "Ni", "Ni", "Ni", "Ni", "Ni", "Si", "Si", "Si", "Si", "Si", "Si", "Si", "Si", "Si", "Si", "Si", "Si", "Si", "Si", "Si", "Si", "Si", "Si", "Si", "Si", "Si", "Si", "Si", "Si", "Si", "Si", "Ni", "Ni", "Ni", "Ni", "Ni", "Ni", "Ni", "Ni", "Ni", "Ni", "Ni", "Ni", "Ni", "Si", "Si", "Si", "Si", "Si", "Si", "Si", "Si", "Si", "Si", "Si", "Si", "Si", "Si", "Si", "Si", "Si", "Si", "Si", "Si", "Si", "Si", "Si", "Si", "Si", "Si", "Ni", "Ni", "Ni", "Ni", "Ni", "Ni", "Ni", "Ni", "Ni", "Ni", "Ni", "Ni", "Ni", "Si", "Si", "Si", "Si", "Si", "Si", "Si", "Si", "Si", "Si", "Si", "Si", "Si"], "positions_A": [[-11.428, -4.133, 23.094], [-11.436, -1.819, 21.721], [-9.432, -2.981, 20.269], [-7.462, -4.173, 23.122], [-7.479, -1.86, 21.724], [-5.528, -2.947, 20.27], [-9.46, -0.712, 23.143], [-9.449, 1.59, 21.74], [-7.491, 0.485, 20.304], [-11.437, 2.751, 23.142], [-11.408, 5.016, 21.72], [-9.47, 3.838, 20.304], [-5.516, -0.754, 23.128], [-5.503, 1.574, 21.722], [-3.556, 0.472, 20.313], [-7.45, 2.731, 23.144], [-7.448, 5.02, 21.727], [-5.498, 3.89, 20.272], [-9.388, 6.168, 23.128], [-9.433, 8.459, 21.685], [-7.48, 7.254, 20.272], [-1.54, -0.69, 23.093], [-1.532, 1.591, 21.632], [0.45, 0.396, 20.312], [-3.501, 2.738, 23.095], [-3.531, 5.027, 21.688], [-1.488, 3.904, 20.312], [-5.455, 6.194, 23.124], [-5.491, 8.446, 21.705], [-3.465, 7.318, 20.272], [-1.569, 6.212, 23.129], [-1.546, 8.465, 21.725], [0.49, 7.304, 20.304], [-3.559, 9.606, 23.122], [-3.509, 11.855, 21.684], [-1.541, 10.717, 20.271], [-0.011, -0.004, 17.742], [-0.907, 3.685, 17.743], [-3.654, 1.064, 17.742], [-6.369, -1.538, 17.794], [-9.145, -4.168, 17.76], [-1.802, 7.339, 17.794], [-4.608, 4.713, 17.76], [-7.334, 2.104, 17.844], [-10.043, -0.504, 17.845], [-2.692, 11.057, 17.76], [-5.481, 8.438, 17.709], [-8.274, 5.804, 17.794], [-10.947, 3.147, 17.844], [-3.06, 3.154, 16.981], [-3.985, 6.813, 16.985], [-6.762, 4.232, 16.98], [-9.442, 1.582, 16.973], [-0.295, 5.768, 16.974], [-4.822, 10.546, 16.985], [-7.636, 7.956, 16.985], [-10.388, 5.282, 16.974], [-1.198, 9.434, 16.98], [-5.764, 0.553, 16.974], [-8.485, -2.062, 16.98], [-11.269, -4.731, 16.981], [-2.118, -0.535, 16.981], [-1.523, 1.582, 16.333], [-2.43, 5.262, 16.331], [-5.214, 2.664, 16.331], [-7.904, 0.041, 16.327], [-10.618, -2.62, 16.331], [-3.331, 8.925, 16.331], [-6.135, 6.332, 16.332], [-8.875, 3.684, 16.326], [-11.545, 1.02, 16.326], [-4.258, -1.044, 16.331], [-6.979, -3.655, 16.332], [-9.758, 7.384, 16.331], [-0.615, 11.559, 16.331], [-10.353, 5.274, 14.73], [-11.267, -4.747, 14.73], [-2.132, -0.527, 14.73], [-4.872, 10.548, 14.73], [-7.613, 7.911, 14.73], [-0.304, 5.802, 14.73], [-3.045, 3.164, 14.73], [-5.786, 0.527, 14.73], [-8.526, -2.11, 14.73], [-1.218, 9.494, 14.73], [-3.959, 6.856, 14.73], [-6.699, 4.219, 14.73], [-9.44, 1.582, 14.73], [-1.522, 1.582, 13.943], [-2.436, 5.274, 13.943], [-5.177, 2.637, 13.943], [-7.917, 0.0, 13.943], [-10.658, -2.637, 13.943], [-3.35, 8.966, 13.943], [-6.09, 6.329, 13.943], [-8.831, 3.692, 13.943], [-11.571, 1.055, 13.943], [-4.263, -1.055, 13.943], [-7.004, -3.692, 13.943], [-9.744, 7.384, 13.943], [-0.609, 11.603, 13.943], [0.0, 0.0, 13.187], [-0.914, 3.692, 13.187], [-3.654, 1.055, 13.187], [-6.395, -1.582, 13.187], [-9.135, -4.219, 13.187], [-1.827, 7.384, 13.187], [-4.568, 4.747, 13.187], [-7.308, 2.11, 13.187], [-10.049, -0.527, 13.187], [-2.741, 11.076, 13.187], [-5.481, 8.439, 13.187], [-8.222, 5.802, 13.187], [-10.962, 3.164, 13.187], [-8.831, 3.692, 11.63], [-9.744, 7.384, 11.63], [-0.609, 11.603, 11.63], [-3.35, 8.966, 11.63], [-6.09, 6.329, 11.63], [-10.658, -2.637, 11.63], [-1.522, 1.582, 11.63], [-4.263, -1.055, 11.63], [-7.004, -3.692, 11.63], [-11.571, 1.055, 11.63], [-2.436, 5.274, 11.63], [-5.177, 2.637, 11.63], [-7.917, 0.0, 11.63], [0.0, 0.0, 10.86], [-0.914, 3.692, 10.86], [-3.654, 1.055, 10.86], [-6.395, -1.582, 10.86], [-9.135, -4.219, 10.86], [-1.827, 7.384, 10.86], [-4.568, 4.747, 10.86], [-7.308, 2.11, 10.86], [-10.049, -0.527, 10.86], [-2.741, 11.076, 10.86], [-5.481, 8.439, 10.86], [-8.222, 5.802, 10.86], [-10.962, 3.164, 10.86], [-10.353, 5.274, 10.08], [-11.267, -4.747, 10.08], [-2.132, -0.527, 10.08], [-4.872, 10.548, 10.08], [-7.613, 7.911, 10.08], [-0.304, 5.802, 10.08], [-3.045, 3.164, 10.08], [-5.786, 0.527, 10.08], [-8.526, -2.11, 10.08], [-1.218, 9.494, 10.08], [-3.959, 6.856, 10.08], [-6.699, 4.219, 10.08], [-9.44, 1.582, 10.08], [-7.308, 2.11, 8.495], [-8.222, 5.802, 8.495], [-10.962, 3.164, 8.495], [-1.827, 7.384, 8.495], [-4.568, 4.747, 8.495], [-9.135, -4.219, 8.495], [0.0, 13.713, 8.495], [-2.741, 11.076, 8.495], [-5.481, 8.439, 8.495], [-10.049, -0.527, 8.495], [-0.914, 3.692, 8.495], [-3.654, 1.055, 8.495], [-6.395, -1.582, 8.495], [-10.353, 5.274, 7.808], [-11.267, -4.747, 7.808], [-2.132, -0.527, 7.808], [-4.872, 10.548, 7.808], [-7.613, 7.911, 7.808], [-0.304, 5.802, 7.808], [-3.045, 3.164, 7.808], [-5.786, 0.527, 7.808], [-8.526, -2.11, 7.808], [-1.218, 9.494, 7.808], [-3.959, 6.856, 7.808], [-6.699, 4.219, 7.808], [-9.44, 1.582, 7.808], [-8.831, 3.692, 7.089], [-9.744, 7.384, 7.089], [-0.609, 11.603, 7.089], [-3.35, 8.966, 7.089], [-6.09, 6.329, 7.089], [-10.658, -2.637, 7.089], [-1.522, 1.582, 7.089], [-4.263, -1.055, 7.089], [-7.004, -3.692, 7.089], [-11.571, 1.055, 7.089], [-2.436, 5.274, 7.089], [-5.177, 2.637, 7.089], [-7.917, 0.0, 7.089]]}}], "notes_on_the_results": {"known_limit": "For monolayer PtTe₂ on NiSi₂(111), the barriers depend on where in the sheet its HSE06 edges are lined up. If r²SCAN+rVV10's potential is read at the face that is away from the contact, in place of the innermost atoms, the electron barrier is about 0.18 eV lower, and the hole barrier as much higher, which is 28% of the sheet's gap. Which reading is the better is untested here, so that is an uncertainty, and not a correction. Both come from the same runs of our DFT code, and differ because the contact doesn't shift the potential evenly through the sheet.", "notes": ["a negative hole barrier means that there is none, and its size is overstated, by up to 0.33 eV, since in the slab's own method, which has no spin–orbit coupling, that band begins to fill so much later", "some of the sheet's atoms lie about a bond's length from the contact's, so mixed states may lie in its gap"]}, "run_times": ["starting structure from the learned potential PET-MAD, 2 runs (153 to 192 atoms): 94 to 126 s each on 16 vCPUs (Intel Xeon).", "r²SCAN+rVV10 relaxation in our DFT code, 2 runs (153 to 192 atoms): 910 to 1,334 s each on 60 vCPUs (AMD EPYC, Intel Xeon).", "r²SCAN+rVV10 single point in our DFT code, 2 runs (153 to 192 atoms): 253 to 442 s each on 60 vCPUs (AMD EPYC).", "r²SCAN+rVV10 single points on the whole and its two parts in our DFT code, 2 runs (153 to 192 atoms): 221 to 249 s each on 60 vCPUs (AMD EPYC)."]}